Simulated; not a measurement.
{"formula": "CdO", "space_group": "F-43m", "property": "infrared spectrum", "method": {"name": "r²SCAN, from the harmonic vibrations at Γ and the Born charges", "program": "dft", "known_error": "In our tests of r²SCAN on 200 measured infrared and Raman lines of 41 crystals, half of the frequencies were within 1.6% and nine in ten within 7%, soft ones worst, but no intensity was compared with a measurement."}, "notes": ["By symmetry, the optical modes are T2, seen in both Raman and infrared spectra.", "The lines are at their harmonic, transverse frequencies. Stability away from Γ wasn't calculated. Intensities are areas, averaged over directions and for a mole of the formula as it's written. A relative one has the largest as 100. Only the main shares of the kinetic energy are given.", "The remaining notes are on the crystal's structure and ground state.", "The gap of an oxide of Zn, Cd, In or tetravalent Sn in r²SCAN is often half the real one."], "caution": "Some of these results are doubtful; see the notes after them.", "structure": {"cell": {"a": 5.072}, "sites": [["Cd", "4a", 0, 0, 0], ["O", "4c", 0.25, 0.25, 0.25]], "relaxed_in": "r²SCAN", "starting_structure": "a calculated one from the Open Quantum Materials Database"}, "values": {"infrared_active_lines": 1, "strongest_line_cm-1": null}, "ground_state": {"method": "r²SCAN", "program": "dft", "energy_above_hull_meV_per_atom": 93, "magnetic_order": "none"}, "notes_on_the_results": {"notes": ["In r²SCAN the gap is only 0.06 eV, under our limit of 0.1 eV, below which the response to a field may not be converged. So the spectrum's numbers are only as calculated, and none but the number of lines counts as a value.", "The Born charges, as means over directions and each element's atoms, are 2.41 for Cd and −2.41 for O. A flat surface's strongest phonon polariton, at which the permittivity is −1, lies at 406 cm⁻¹.", "The highest longitudinal wave lies at 412 cm⁻¹.", "The remaining notes are on the crystal's structure and ground state.", "The crystal lies 93 meV per atom above another structure of this formula, a measured one (COD 9006671) in space group Fm-3m."]}, "run_times": {"this_property": ["r²SCAN DFPT Γ-point phonons, permittivity and Born charges with their ground state (2 atoms, 11×11×11 k-mesh, 27×27×27 k-mesh for the density and further k-points of its own for the field's response): 25 s on 4 vCPUs (AMD EPYC)."]}}